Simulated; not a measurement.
{"formula": "EuNbF6", "space_group": "R-3m", "property": "electric field gradients and quadrupole couplings", "method": {"name": "r²SCAN", "program": "dft", "known_error": "In our tests on 74 crystals, none a known magnet or with a U, 83 quadrupole couplings lay typically 10% from the measured ones, but small ones can be far off, and in four salts with nearly degenerate d orbitals Fe's Mössbauer splittings were mostly 1.6 to 3 times too large."}, "notes": ["The gradients are for atoms at rest. Vzz is the tensor's principal value of largest size. A coupling is the size of eQVzz/h, for the isotope's tabulated quadrupole moment Q (Stone, IAEA, INDC(NDS)-0833, 2021).", "Spin–orbit coupling is left out, which can move the gradients at and beside Eu. In our tests it moved some heavy elements' by next to nothing, and Bi's in Bi₂Se₃ by over half.", "We haven't compared a gradient at Eu with measurement, so the known error doesn't cover it.", "The gradients are those of the magnetic state, whose order, uneven filling of the orbitals or slight distortion can give a site a gradient or an asymmetry that the structure's symmetry forbids. Where it makes a site's atoms differ, the largest is given. An NQR line leaves out the hyperfine field of that order, which would split it.", "The remaining notes are on the crystal's structure and ground state.", "r²SCAN can make the volume of a compound of divalent Eu 5% too small.", "r²SCAN puts europium's filled 4f states too high, so the real gap may be much wider than r²SCAN's.", "r²SCAN can choose the wrong magnetic order, or give one to a crystal that really has none."], "structure": {"cell": {"a": 6.3, "c": 14.579}, "sites": [["Eu", "3a", 0, 0, 0], ["Nb", "3b", 0, 0, 0.5], ["F", "18h", 0.1544, 0.8456, 0.5739]], "relaxed_in": "r²SCAN", "starting_structure": "a calculated one, made by putting other elements into a structure from the Materials Project or the Crystallography Open Database and relaxing it with the learned potential PET-OMat"}, "values": {"sites": {"Eu": {"Vzz_1e21_V_per_m2": 0.161, "asymmetry": 0.0, "isotope": "151Eu", "quadrupole_coupling_size_MHz": 3.52, "highest_NQR_line_MHz": 1.06}, "Nb": {"Vzz_1e21_V_per_m2": -11.9, "asymmetry": 0.0, "Vzz_axis": "along c", "isotope": "93Nb", "quadrupole_coupling_size_MHz": 91.9, "highest_NQR_line_MHz": 15.3}, "F": {"Vzz_1e21_V_per_m2": 5.98, "asymmetry": 0.41}}}, "ground_state": {"method": "r²SCAN", "program": "dft", "energy_above_hull_meV_per_atom": 75, "magnetic_order": "ferromagnetic"}, "notes_on_the_results": {"notes": ["By Löwdin's projections, Nb's d orbitals hold 2.91 electrons, and dxy + dx²−y² − (dxz + dyz)/2 − dz² is −0.59, with z along the axis of Vzz. These counts move charge from anions to cations, so they compare only between sites with like neighbours, and to about 0.03 electron. A positive imbalance makes Vzz more positive, but uneven p orbitals, which aren't counted, often outweigh it.", "The remaining notes are on the crystal's structure and ground state.", "The crystal's relaxation began in space group Fm-3m with 8 atoms in the primitive cell, and didn't keep that symmetry."]}, "run_times": {"this_property": ["r²SCAN single point with electric field gradients, 2 runs (8 atoms, spin-polarised): 43 s (11×11×11 k-mesh) and 67 s (2,646 k-points) on 16 vCPUs (Intel Xeon).", "r²SCAN single point (8 atoms, 8×8×8 k-mesh, spin-polarised): 84 s on 4 vCPUs (Intel Xeon).", "Together these used 35 vCPU-minutes."]}}